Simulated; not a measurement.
{"formula": "KInP2O7", "space_group": "P2_1/c", "property": "surface energy and band edges", "of": {"face": "(0 0 1)", "termination": "half a plane of O, with O at 0.18 Å beneath it as cut"}, "method": {"name": "r²SCAN on a slab, with HSE06 for the band edges that are marked so", "program": "dft", "known_error": "In our tests on ten faces, ionisation energies were on average 0.4 eV off in HSE06 and 0.8 in r²SCAN, and up to 1.1 and 1.7 too low (MgO), and seven faces' affinities 0.3 and 0.4 eV off on average, and up to 0.9 and 1.2; the surface energy is untested."}, "notes": ["The band edges are the crystal's own, and leave out the face's states in the gap.", "The cut leaves half of one plane on each side, and a face that ends in a whole plane can have very different values.", "The cut breaks 7.7 K–O (2.74 to 3.37 Å) and 5.1 In–O (2.10 to 2.15 Å) bonds per nm², for the two new faces together.", "The slab is bare and stoichiometric. A learned potential (PET-OMat) chose its cut and starting positions, from which r²SCAN relaxed it, with its middle held. A reconstruction may have been missed.", "The remaining notes are on the crystal's structure and ground state.", "The gap in r²SCAN is typically 20 to 30% too narrow, by our tests."], "caution": "Some of these results are doubtful; see the notes after them.", "structure": {"cell": {"a": 7.421, "b": 10.495, "c": 8.462, "beta": 106.81}, "sites": [["K", "4e", 0.1717, 0.1781, 0.0604], ["In", "4e", 0.2351, 0.5983, 0.2576], ["P", "4e", 0.1293, 0.6013, 0.8227], ["P", "4e", 0.4446, 0.6411, 0.6945], ["O", "4e", 0.0109, 0.0027, 0.2156], ["O", "4e", 0.0689, 0.7316, 0.7448], ["O", "4e", 0.1285, 0.5968, 0.999], ["O", "4e", 0.3235, 0.6075, 0.5229], ["O", "4e", 0.3427, 0.5757, 0.8192], ["O", "4e", 0.3586, 0.0846, 0.7611], ["O", "4e", 0.4623, 0.717, 0.2359]], "relaxed_in": "r²SCAN", "starting_structure": "a measured one from the Crystallography Open Database", "slab": {"atoms": 132, "thickness_A": 24.3, "surface_cell": {"a": 7.42, "b": 10.5, "gamma": 90.0}}}, "values": {"surface_energy_J_per_m2": 0.55, "ionisation_energy_eV": 7.72, "electron_affinity_eV": 2.88, "ionisation_energy_hse06_eV": 8.59, "electron_affinity_hse06_eV": 2.58, "gap_at_face_eV": 3.91, "filled_surface_states_above_valence_top_eV": 0.38, "empty_surface_states_below_conduction_bottom_eV": 0.55, "tensile_surface_stress_averaged_over_directions_N_per_m": 0.8, "outer_atoms_move_out_from_slab_middle_A": {"O": 0.04}}, "ground_state": {"method": "r²SCAN", "program": "dft", "energy_above_hull_meV_per_atom": 0, "magnetic_order": "none"}, "notes_on_the_results": {"notes": ["The surface stress isn't converged with thickness: a thinner slab gives 1.1 N/m."]}, "run_times": {"this_property": ["The learned potential PET-OMat, first guess at the structure, which DFT may not use (44 atoms): 10 s on 4 vCPUs (Intel Xeon).", "The learned potential PET-OMat, screening and relaxations of candidate slabs, 4 runs: from 3.1 min (at most 128 atoms, 1 face) to 20 min (at most 200 atoms, 8 faces) on 16 vCPUs, summing to 44 min.", "r²SCAN relaxation in a fixed cell, 5 runs (cell with vacuum): from 26 s (88 atoms, 6 k-points, 6 steps) to 3.7 min (132 atoms, 6 k-points, 8 steps) on 16 vCPUs, summing to 7.6 min.", "r²SCAN single point, 10 runs: from 9 s (44 atoms, 30 k-points) to 2.7 min (132 atoms, 6 k-points, cell with vacuum) on 16 vCPUs, summing to 7.8 min.", "r²SCAN single point with band energies, 2 runs (132 atoms, 6 k-points, bands at 17 k-points, cell with vacuum): 2.5 to 2.9 min each on 16 vCPUs (Intel Xeon).", "r²SCAN single point with band energies, 2 runs (44 atoms, bands at 1 k-point): 16 s (8 k-points) and 21 s (12 k-points) on 4 vCPUs (Intel Xeon).", "HSE06 single point, 3 runs: from 32 s (44 atoms, 8 k-points) to 3.1 min (88 atoms, 4 k-points, cell with vacuum) on 16 vCPUs (Intel Xeon), summing to 5.2 min.", "Together these used 19 vCPU-hours.", "These runs were for 3 cuts of its faces together."]}}